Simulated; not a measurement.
{"formula": "Ba2SrO3", "space_group": "Fddd", "property": "lattice thermal conductivity", "of": {"temperature_K": 300}, "method": {"name": "the phonons' Boltzmann equation with three-phonon, four-phonon and isotope scattering, and wave-like tunnelling between branches, on forces from r²SCAN", "program": "The DFT code, phono3py 4.13 and FourPhonon 1.3, with our own scripts for the force constants", "known_error": "In our test of r²SCAN near 300 K on 7 crystals with such strongly damped phonons, it was typically a factor of 1.4 from the measured value, and mostly too low."}, "notes": ["Ba and Sr are ordered here on sites with like surroundings, over which a real sample may mix them at random. The conductivity is the ordered model's. Scattering by disorder is left out, so the disordered alloy's may be several times lower, above all where it mixes unlike masses.", "The conductivity is a mean over directions, for the perfect lattice as it is at 0 K, whether or not that survives to this temperature.", "The force constants were fitted to the forces in 58 randomly displaced supercells, with Born charges found by perturbation theory with r²SCAN.", "The strongest bonds set the cubic forces' share, which says little of a loosely held atom.", "The carriers' medians are weighted by the heat that each mode carries, and that of the free path needn't be the product of the other two. These medians follow whichever modes still carry the heat, so more scattering can raise them.", "Branches are counted from the lowest at each wavevector.", "The phonons' mesh has 300 wavevectors, and a listed mode's share of the heat is that of all its equivalent wavevectors together. The modes nearest Γ also stand for the longer waves that the mesh misses, so their shares, and those of the lowest frequencies, depend on the mesh.", "Tunnelling between branches is in the conductivity, and is left out of the shares of the heat and of the medians.", "The grains' walls are taken to scatter every phonon. The values by axis within one grain have the bulk crystal's tunnelling.", "This cell is nearly made up of copies of a smaller one, whose branches it folds together, so tunnelling's share isn't settled. In our test, on structures that a learned potential relaxed and with its forces, practically pure MgO, Si and AlN in cells of 16 to 64 atoms got 11 to 25% less conductivity than in their own cells, and up to 22% of it counted as tunnelling, against under 1%.", "An element's sites are numbered in the order in which the structure lists them.", "Wavevectors q are in the reciprocal axes of the conventional cell.", "The remaining notes are on the crystal's structure and ground state.", "The gap in r²SCAN is typically 20 to 30% too narrow, by our tests."], "caution": "Some of these results are doubtful; see the notes after them.", "structure": {"origin_choice": 2, "cell": {"a": 7.67, "b": 10.831, "c": 22.971}, "sites": [["Ba", "16g", 0.125, 0.125, 0.0405], ["Ba", "16g", 0.125, 0.125, 0.3771], ["Sr", "16g", 0.125, 0.125, 0.5422], ["O", "16e", 0.3887, 0.125, 0.125], ["O", "32h", 0.1187, 0.3687, 0.7116]], "relaxed_in": "r²SCAN", "starting_structure": "a calculated one from the Alexandria database"}, "values": {"conductivity_W_per_m_K": 2.3, "conductivity_by_axis_W_per_m_K": {"a": 2.3, "b": 2.4, "c": 2.2}, "isotopically_pure_conductivity_W_per_m_K": 2.3, "conductivity_in_100_nm_grains_W_per_m_K": 1.7, "conductivity_by_axis_within_one_100_nm_grain_W_per_m_K": {"a": 1.8, "b": 1.7, "c": 1.5}, "frequency_below_which_heat_is_carried_in_100_nm_grains_cm-1": {"50%": 54, "90%": 298}, "percent_of_heat_by_the_lowest_three_branches_in_100_nm_grains": 50, "lattice_thermal_diffusivity_mm2_per_s": 1.2, "isochoric_heat_capacity_MJ_per_m3_K": 1.93, "heat_carriers": {"median_free_path_nm": 29, "median_speed_km_per_s": 2.4, "median_lifetime_ps": 11, "percent_of_heat_capacity_that_carries_half_the_heat": 0.4}, "frequency_below_which_heat_is_carried_cm-1": {"50%": 41, "90%": 202}, "percent_of_heat_by_frequency_cm-1": {"0 to 50": 61, "50 to 100": 21, "100 to 150": 6, "150 to 200": 2, "200 to 250": 1, "250 to 300": 2, "300 to 350": 3, "over 350": 3}, "percent_of_heat_by_branch": {"1": 29, "2": 21, "3": 17, "4": 4, "5": 3, "6": 1, "7 to 72": 26}, "modes_that_carry_the_most_heat": [{"branch": 1, "at": "q = (0, 0, 1/3)", "equivalent_wavevectors": 2, "frequency_cm-1": 12, "speed_km_per_s": 2.5, "lifetime_ps": 250, "percent_of_heat": 6.3}, {"branch": 2, "at": "q = (0, 1/5, 0)", "equivalent_wavevectors": 2, "frequency_cm-1": 16, "speed_km_per_s": 2.5, "lifetime_ps": 160, "percent_of_heat": 5.5}, {"branch": 1, "at": "q = (0, 1/5, 0)", "equivalent_wavevectors": 2, "frequency_cm-1": 15, "speed_km_per_s": 2.5, "lifetime_ps": 140, "percent_of_heat": 4.6}, {"branch": 1, "at": "q = (1/5, 0, 1/3)", "equivalent_wavevectors": 4, "frequency_cm-1": 25, "speed_km_per_s": 2.4, "lifetime_ps": 57, "percent_of_heat": 4.1}, {"branch": 1, "at": "q = (1/5, 0, 0)", "equivalent_wavevectors": 2, "frequency_cm-1": 22, "speed_km_per_s": 2.5, "lifetime_ps": 66, "percent_of_heat": 3.3}, {"branch": 3, "at": "q = (0, 0, 1/3)", "equivalent_wavevectors": 2, "frequency_cm-1": 23, "speed_km_per_s": 4.8, "lifetime_ps": 33, "percent_of_heat": 2.9}, {"branch": 3, "at": "q = (1/5, 1/5, 0)", "equivalent_wavevectors": 4, "frequency_cm-1": 50, "speed_km_per_s": 4.5, "lifetime_ps": 12, "percent_of_heat": 2.8}, {"branch": 3, "at": "q = (0, 1/5, 1/3)", "equivalent_wavevectors": 4, "frequency_cm-1": 37, "speed_km_per_s": 4.7, "lifetime_ps": 12, "percent_of_heat": 2.3}], "heat_capacity_weighted_anharmonic_linewidth_percent_of_frequency": 6.5, "cubic_forces_at_classical_thermal_displacements_percent_of_harmonic": 18, "four_phonon_percent_of_heat_carrying_phonons_scattering": 14, "tunnelling_percent_of_conductivity": null}, "ground_state": {"method": "r²SCAN", "program": "dft", "energy_above_hull_meV_per_atom": 19, "magnetic_order": "none"}, "notes_on_the_results": {"notes": ["The conductivity would be 13% higher without four-phonon scattering, and 2% higher in the relaxation-time approximation.", "Our own correction for the longest sound waves, which phono3py's mesh samples poorly, gives 11% of the conductivity.", "Tunnelling isn't calculated again for the mean values without four-phonon scattering, with one isotope of each element and in grains, but is held at 0.56 W/(m K).", "By the fitted force constants, the lowest optical mode at Γ is 51 cm⁻¹, moving the atoms mostly along a, with 95% of its kinetic energy on Ba (82% on Ba2 and 13% on Ba1); and the lowest mode of the waves that double the cell, at the zone-boundary point q = (0, 0, 1), is 35 cm⁻¹, moving the atoms mostly along a, with 77% of its kinetic energy on Ba (43% on Ba2 and 34% on Ba1) and 18% on Sr. Under 40 cm⁻¹ the fit can be off by tens of cm⁻¹, and can hide a weak instability.", "At 300 K its phonons are strongly damped. Heat then also shifts their frequencies, which is left out, and can change the value by a third or more.", "A separate calculation of its harmonic spectrum, by frozen waves, found no imaginary mode at its own wavevectors."]}, "run_times": {"this_property": ["Drawing of randomly displaced supercells: 2 s on 4 vCPUs (Intel Xeon).", "r²SCAN single point, 50 runs: from 10 s (120 atoms, 1 k-point) to 36 s (120 atoms, 4 k-points) on 16 vCPUs (AMD EPYC), summing to 14 min.", "r²SCAN single point, 12 runs (72 atoms, 2 k-points): 19 to 31 s each on 4 vCPUs (AMD EPYC), summing to 5.4 min.", "r²SCAN DFPT permittivity and Born charges with their ground state (24 atoms, 32 k-points, further k-points of its own for the field's response): 42 s on 16 vCPUs (AMD EPYC).", "phono3py and FourPhonon, phonon Boltzmann transport with three-phonon scattering and randomly sampled four-phonon processes, after a fit of force constants to given forces (24 atoms, 300 three-phonon q-points): 6.4 min on 16 vCPUs (AMD EPYC).", "Together these used 5.9 vCPU-hours."]}}